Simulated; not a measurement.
{"formula": "Ba4TeSe2S", "space_group": "Imma", "property": "surface energy and band edges", "of": {"face": "(0 0 1)", "terminations": ["Ba2SeS, with Ba2TeSe at 3.33 Å beneath it as cut", "Ba2TeSe, with Ba2SeS at 3.33 Å beneath it as cut"]}, "method": {"name": "r²SCAN+rVV10 on a slab, with HSE06 for the band edges that are marked so", "program": "dft", "known_error": "In our tests on ten faces, ionisation energies were on average 0.4 eV off in HSE06 and 0.8 in r²SCAN, and up to 1.1 and 1.7 too low (MgO), and seven faces' affinities 0.3 and 0.4 eV off on average, and up to 0.9 and 1.2; the surface energy is untested."}, "notes": ["The band edges are the crystal's own, and leave out the face's states in the gap, which either side may hold.", "The cut breaks 4.5 Ba–Se (3.27 to 3.37 Å), 2.3 Ba–S (3.29 Å) and 2.3 Ba–Te (3.40 Å) bonds per nm², for the two new faces together.", "The slab's two sides differ, so its energy and stress are their means, and any pair of numbers is in the order of the terminations.", "The slab is bare and stoichiometric. A learned potential (PET-OMat) chose its cut and starting positions, from which r²SCAN+rVV10 relaxed it, with its middle held. A reconstruction may have been missed.", "The remaining notes are on the crystal's structure and ground state.", "The gap in r²SCAN+rVV10 is typically 20 to 30% too narrow, by our tests.", "With spin–orbit coupling a gap in r²SCAN+rVV10 is usually too narrow, so it needn't be nearer the real one than the gap without."], "values": {"mean_surface_energy_J_per_m2": 0.41, "ionisation_energy_eV": [4.2, 4.87], "electron_affinity_eV": [2.09, 2.76], "ionisation_energy_hse06_eV": [4.43, 5.11], "electron_affinity_hse06_eV": [1.86, 2.54], "filled_surface_states_above_valence_top_eV": 0.29, "mean_tensile_surface_stress_averaged_over_directions_N_per_m": 0.6, "outer_atoms_move_out_from_slab_middle_A": [{"Ba": -0.03, "Se": -0.04, "S": -0.12}, {"Ba": -0.12, "Te": 0.13, "Se": -0.07}]}, "structure": {"cell": {"a": 9.42, "b": 9.427, "c": 13.33}, "sites": [["Ba", "8h", 0, 0.01, 0.747], ["Ba", "8i", 0.2448, 0.25, 0.5047], ["Te", "4c", 0.25, 0.25, 0.25], ["Se", "4a", 0, 0, 0], ["Se", "4d", 0.25, 0.25, 0.75], ["S", "4b", 0, 0, 0.5]], "relaxed_in": "r²SCAN+rVV10", "starting_structure": "a calculated one from the Alexandria database", "slab": {"atoms": 48, "thickness_A": 20.0, "surface_cell": {"a": 9.42, "b": 9.43, "gamma": 90.0}}}, "ground_state": {"method": "r²SCAN+rVV10", "program": "dft", "energy_above_hull_meV_per_atom": 32, "magnetic_order": "none"}, "notes_on_the_results": {"notes": ["The values leave out spin–orbit coupling, which takes the crystal's gap from 2.11 to 1.93 eV, and can move both band edges."]}, "run_times": {"this_property": ["The learned potential PET-OMat, first guess at the structure, which DFT may not use (16 atoms): 8 s on 4 vCPUs (Intel Xeon).", "The learned potential PET-OMat, screening and relaxations of candidate slabs, 3 runs (at most 128 atoms): from 33 s (1 face) to 2.4 min (12 faces) on 16 vCPUs (Intel Xeon), summing to 4.0 min.", "r²SCAN+rVV10 relaxation in a fixed cell, 8 runs (cell with vacuum): from 19 s (32 atoms, 4 k-points, 4 steps) to 67 s (80 atoms, 2 k-points, 6 steps) on 16 vCPUs (AMD EPYC), summing to 6.0 min.", "r²SCAN+rVV10 single point, 14 runs (cell with vacuum): from 14 s (32 atoms, 4 k-points) to 2.1 min (80 atoms, 6 k-points) on 16 vCPUs, summing to 11 min.", "r²SCAN+rVV10 single point, 4 runs: from 21 s (16 atoms, 36 k-points) to 40 s (32 atoms, 4 k-points, cell with vacuum) on 4 vCPUs (AMD EPYC), summing to 2.0 min.", "r²SCAN+rVV10 single point with band energies, 4 runs (cell with vacuum): from 54 s (48 atoms, 9 k-points, bands at 12 k-points) to 6.6 min (80 atoms, 6 k-points, bands at 14 k-points) on 16 vCPUs (AMD EPYC), summing to 14 min.", "r²SCAN+rVV10 single point with band energies (16 atoms, 16 k-points, bands at 1 k-point): 14 s on 4 vCPUs (AMD EPYC).", "HSE06 single point, 5 runs: from 19 s (16 atoms, 16 k-points) to 2.2 min (48 atoms, 2 k-points, cell with vacuum) on 16 vCPUs, summing to 6.8 min.", "Together these used 11 vCPU-hours.", "These runs were for 4 cuts of its faces together."]}}